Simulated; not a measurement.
{"formula": "Ga2O3", "space_group": "R-3c", "property": "a dopant's or impurity's charge states, levels and formation energy", "of": {"defect": "Ta on Ga's site"}, "series": ["Guests on Ga's site in Ga2O3 (R-3c)", "Ta on Ga's site in different crystals"], "results": {"r²SCAN": {"method": {"name": "r²SCAN supercell at one k-point, searched from several starting structures in PBEsol, corrected for its size, and set against HSE06's band edges, with the energies of the states that are stable or nearly so from a larger supercell of 190 atoms", "program": "VASP 6.6.1 for the supercells and the alignment of the band edges, and our DFT code for the host's permittivities, gap in HSE06 and competing phases, with our own scripts for the search, the relaxations and the size correction", "known_error": "As it's run here, against 33 measured levels of 4d and 5d metals on a site (21 in Si or Ge), this method was 0.18 eV off on average, or 14% of the gap (35% at worst), and mostly too high, where guessing mid-gap is 26% off. Any that it didn't find in the gap (5) count as at its edge. That passed our mark. The tests of the method as it's run here weren't blind: the calculation, and our rules for which values count, were refined after results on those cases had been seen, though nothing was fitted to them. Formation energies were checked only for 8 interstitial 3d metals in Si, and were 0.43 eV (16%) from measured ones on average, and mostly too low.", "formation_energies": "They are VASP's, all lowered by 0.13 eV, which is our DFT code's difference from it on single points at a charge of +2, each with its own elements. That is because VASP's PAW files here are lighter."}, "values": {"host_band_gap_in_HSE06_eV": 4.64, "stable_charges": [2, 1, 0], "further_charges_may_be_stable": true, "transition_levels": [{"charges": "+2/+1", "rests_on": "the carrier's orbital in the distorted cell without it, which avoids self-interaction", "above_valence_band_eV": 4.03, "below_conduction_band_eV": 0.6, "kind": "electron localised at the defect"}, {"charges": "+1/0", "above_valence_band_eV": null, "below_conduction_band_eV": null}], "formation_energy_with_fermi_level_at_valence_band_top_eV": {"+2": -5.98, "+1": -1.95, "0": null}, "formation_energy_with_fermi_level_in_mid_gap_eV": -1.34, "growth_for_these_energies": {"favours_the_defect": "most", "chemical_potentials_from_elements_at_0_K_eV": {"Ta": -2.61, "Ga": -0.17}, "in_equilibrium_with": ["solid GaO from our own calculations", "solid GaTaO₄ (structure by analogy)"]}, "unpaired_electrons": {"+2": 0, "+1": 1}, "capture_of_a_carrier": {"charge_before": 1, "captures": "hole", "zero_phonon_line_eV": 4.03, "relaxation_energy_eV": 1.03, "mean_phonon_energy_meV": 79, "huang_rhys_factor": 13.1, "classical_barrier_to_nonradiative_capture_eV": 2.18, "emission_peak_if_radiative_eV": 3.0, "emission_width_at_300_K_eV": 0.7}}, "bader_charges": {"method": "Bader's partition of r²SCAN's density in our DFT code, on VASP's structures and spins, in units of e. They are usually much smaller than formal charges.", "by_the_cell's_charge": {"+2": {"guest": 3.04, "atom_that_it_replaces": 2.01, "nearest_neighbours": [{"element": "O", "count": 6, "mean_charge": -1.31, "in_the_perfect_crystal": -1.34}]}}}, "second_code": {"method": "Our DFT code repeated the stable states in r²SCAN as single points on VASP's structures and spins, with its own PAW files and its own energies of the elements. It then searched each for a lower electronic state, with the spin free and the atoms held. The structures, the band edges, any change in a larger supercell and any hydrogen-like estimate are taken from the first calculation, so those aren't checked. For a localised carrier only the closed shell at its structure was repeated, since its energy is taken from that.", "levels_above_valence_band": {"(+2/+1)": {"VASP_eV": 4.03, "dft_eV": 4.09, "difference_as_percent_of_the_gap": 1.1}}, "formation_energy_from_the_elements_in_mid_gap": {"VASP_eV": -3.65, "dft_eV": -3.78, "difference_as_percent": -3.6}, "search_by_charge": {"+2": "It found no state more than 0.05 eV lower."}}}, "HSE06": {"method": {"name": "HSE06 supercell at one k-point, with the atoms relaxed from where r²SCAN left them after a search in PBEsol, and corrected for its size, with r²SCAN's changes of energy in a larger supercell of 190 atoms", "program": "Our DFT code, after the semilocal runs in VASP 6.6.1, with our own scripts for the search, the relaxations and the size correction", "known_error": "As it's run here, against 33 measured levels of 4d and 5d metals on a site (21 in Si or Ge), this method was 0.12 eV off on average, or 10% of the gap (32% at worst), and mostly too high, where guessing mid-gap is 26% off. Any that it didn't find in the gap (6) count as at its edge. That passed our mark. The tests of the method as it's run here weren't blind: the calculation, and our rules for which values count, were refined after results on those cases had been seen, though nothing was fitted to them."}, "values": {"host_band_gap_eV": 4.64, "stable_charges": null, "transition_levels": [{"charges": "+2/+1", "above_valence_band_eV": null, "below_conduction_band_eV": null}, {"charges": "+1/0", "above_valence_band_eV": null, "below_conduction_band_eV": null}]}}, "DD-RSH-CAM": {"method": {"name": "DD-RSH-CAM supercell at one k-point, with the atoms relaxed from where r²SCAN left them after a search in PBEsol, and corrected for its size, with r²SCAN's changes of energy in a larger supercell of 190 atoms", "program": "Our DFT code, after the semilocal runs in VASP 6.6.1, with our own scripts for the search, the relaxations and the size correction", "known_error": "As it's run here, against 31 measured levels of 4d and 5d metals on a site (21 in Si or Ge), this method was 0.17 eV off on average, or 13% of the gap (32% at worst), and mostly too high, where guessing mid-gap is 25% off. Any that it didn't find in the gap (6) count as at its edge. That passed our mark. It gave no value for 2 more. The tests of the method as it's run here weren't blind: the calculation, and our rules for which values count, were refined after results on those cases had been seen, though nothing was fitted to them."}, "values": {"host_band_gap_eV": 5.89, "stable_charges": [2, 1, 0], "further_charges_may_be_stable": true, "transition_levels": [{"charges": "+2/+1", "above_valence_band_eV": 5.34, "below_conduction_band_eV": 0.55}, {"charges": "+1/0", "above_valence_band_eV": null, "below_conduction_band_eV": null}], "capture_of_a_carrier": {"charge_before": 1, "captures": "hole", "zero_phonon_line_eV": 5.34, "relaxation_energy_eV": 1.17, "mean_phonon_energy_meV": 81, "huang_rhys_factor": 14.5, "classical_barrier_to_nonradiative_capture_eV": 3.74, "emission_peak_if_radiative_eV": 4.18, "emission_width_at_300_K_eV": 0.75}}}}, "agreement": "The functionals r²SCAN and DD-RSH-CAM agree that this defect can turn positive (a donor level), and that it is stable at a charge of +2, +1 and 0. A level counts here however deep it is, and needn't dope the crystal. Further charges may be stable in each. The defect has no settled list of charges in HSE06. The one level that can be compared is (+2/+1): r²SCAN and DD-RSH-CAM put it 87% and 91% of the way up their gaps, and differ by 4% of the gap. Levels that aren't settled in r²SCAN, HSE06 and DD-RSH-CAM are left out of this comparison, and may differ more. These results aren't independent: the hybrids start from r²SCAN's structures and spins, or from each other's, and try no other charge, and r²SCAN takes HSE06's band edges.", "formation_energy_from_the_elements_in_mid_gap": {"about": "The guest comes from its element at 0 K, and any atom that it replaces returns to its own, so no compound limits their chemical potentials. The Fermi level is in the middle of HSE06's gap, and each method has its own lowest charge there. The elements have r²SCAN's structures and magnetic orders in each method, but for weak moments and moves worth under 0.05 eV, and any change that r²SCAN found in a larger supercell is added in each. Unless it's noted otherwise, the r²SCAN and rev-vdW-DF2 values are VASP's, shifted by our DFT code's difference from it on single points in r²SCAN. The HSE06 value comes from the same code and supercells as its levels, with no dispersion forces. The rev-vdW-DF2 value comes from single points in VASP on r²SCAN's structures and spins, at each charge within 0.5 eV of the lowest in r²SCAN. HSE06's and rev-vdW-DF2's formation energies haven't been checked against measurements. HSE06's value rests on elemental Ta, and a hybrid is poorly suited to a metal with partly filled d bands.", "r²SCAN": {"program": "VASP, shifted towards our DFT code", "charge": 2, "energy_eV": -3.78}, "HSE06": {"program": "our DFT code", "charge": 2, "energy_eV": -3.78, "by_charge_with_fermi_level_at_valence_band_top_eV": {"+2": -8.42}}, "rev-vdW-DF2": {"program": "VASP, shifted towards our DFT code", "charge": 2, "energy_eV": -3.59}, "agreement": {"on_the_sign": "they agree", "spread_eV": 0.19, "spread_as_percent_of_the_mean_size": 5}}, "explaining_quantities": {"about": "These are for the first supercell, and the charges that came out stable, except those whose energy is only an estimate. Each functional relaxes from the last one's structure, and stops once it's predicted to gain under 8 meV more (16 in r²SCAN, after its first step), so distances may be a few hundredths of an Å off its own minimum, or still the last one's. One k-point can split bonds that should be equal, by as much as 6% for a soft centre in a narrow gap, and so a splitting of that size doesn't show a real distortion. A guest's move off its site may be false too. Orbitals are Kohn–Sham ones at the supercell's one k-point, which misses the band edges, and count from that functional's own valence-band top with no correction for the cell's charge, so they aren't transition levels. The nearest atoms needn't all be bonded.", "host_band_edges_on_r²SCAN's_structure_with_the_mean_potentials_aligned": {"r²SCAN": {"valence_band_top_eV": 0.0, "conduction_band_bottom_eV": 3.54}, "HSE06": {"valence_band_top_eV": -0.8, "conduction_band_bottom_eV": 3.83}}, "host_static_permittivity_in_r²SCAN_principal_values": [12.3, 12.3, 18.1], "r²SCAN": {"moments_and_shares": "within VASP's atomic spheres", "nearest_atoms_of_the_replaced_atom_Å": {"O": [1.93, 1.93, 1.93, 2.07, 2.07, 2.07]}, "by_charge": {"+2": {"nearest_atoms_Å": {"O": [1.92, 1.92, 1.92, 2.07, 2.07, 2.07]}, "guest_off_its_site_Å": 0.03, "largest_move_of_a_host_atom_Å": 0.14, "the_cell's_moment_μB": 0, "highest_filled_orbital": {"eV": -0.17, "percent_on_the_guest": 0}, "lowest_empty_orbital": {"eV": 4.44, "percent_on_the_guest": 73}}, "+1": {"nearest_atoms_Å": {"O": [1.92, 2.01, 2.03, 2.09, 2.09, 2.12]}, "guest_off_its_site_Å": 0.05, "largest_move_of_a_host_atom_Å": 0.1, "percent_of_the_trapped_carrier_on_the_guest": 78}}}, "HSE06": {"moments_and_shares": "Hirshfeld's and Voronoi's, in our DFT code", "nearest_atoms_of_the_replaced_atom_Å": {"O": [1.93, 1.93, 1.93, 2.07, 2.07, 2.07]}, "by_charge": {"+2": {"is_settled": false, "nearest_atoms_Å": {"O": [1.9, 1.91, 1.91, 2.06, 2.06, 2.06]}, "guest_off_its_site_Å": 0.03, "largest_move_of_a_host_atom_Å": 0.15, "the_cell's_moment_μB": 0, "highest_filled_orbital": {"eV": -0.19, "percent_on_the_guest": 0}, "lowest_empty_orbital": {"eV": 5.71, "percent_on_the_guest": 18}}}}, "DD-RSH-CAM": {"moments_and_shares": "Hirshfeld's and Voronoi's, in our DFT code", "nearest_atoms_of_the_replaced_atom_Å": {"O": [1.93, 1.93, 1.93, 2.07, 2.07, 2.07]}, "by_charge": {"+2": {"nearest_atoms_Å": {"O": [1.9, 1.91, 1.91, 2.06, 2.06, 2.06]}, "guest_off_its_site_Å": 0.02, "largest_move_of_a_host_atom_Å": 0.15, "the_cell's_moment_μB": 0, "highest_filled_orbital": {"eV": -0.2, "percent_on_the_guest": 0}, "lowest_empty_orbital": {"eV": 7.06, "percent_on_the_guest": 10}}, "+1": {"nearest_atoms_Å": {"O": [1.92, 2.02, 2.04, 2.08, 2.09, 2.12]}, "guest_off_its_site_Å": 0.05, "largest_move_of_a_host_atom_Å": 0.11, "the_cell's_moment_μB": 1, "moment_on_the_guest_μB": 0.75, "highest_filled_orbital": {"eV": 4.38, "percent_on_the_guest": 63}, "lowest_empty_orbital": {"eV": 7.14, "percent_on_the_guest": 2}}}}}, "structure": {"host": {"relaxed_in": "r²SCAN", "relaxed_by": "our DFT code", "cell": {"a": 4.986, "c": 13.444}, "sites": [["Ga", "12c", 0, 0, 0.1446], ["O", "18e", 0.3036, 0, 0.25]], "starting_structure": "a measured one from the Crystallography Open Database"}, "defect_in_r²SCAN": {"supercell_vectors_Å": [[-4.986, -8.635, 0.0], [-9.971, 0.0, 0.0], [-4.986, -2.878, -8.962]], "the_16_nearest_atoms_from_the_guest_by_charge_Å": {"+2": [["O", -1.72, 0.08, -0.85], ["O", 0.8, -1.53, -0.85], ["O", 0.93, 1.45, -0.85], ["O", 1.52, 0.03, 1.4], ["O", -0.79, 1.3, 1.4], ["O", -0.73, -1.34, 1.4], ["Ga", 0.0, 0.0, 2.94], ["Ga", -2.57, 1.5, 0.6], ["Ga", -0.01, -2.98, 0.6], ["Ga", 2.59, 1.48, 0.6], ["O", -1.48, -2.87, -0.85], ["O", 3.23, 0.15, -0.84], ["O", -1.75, 2.73, -0.84], ["Ga", -2.52, -1.49, -1.73], ["Ga", -0.04, 2.93, -1.73], ["Ga", 2.56, -1.43, -1.73]], "+1": [["O", -1.7, 0.11, -0.87], ["O", 0.86, -1.61, -0.84], ["O", 1.06, 1.5, -0.88], ["O", -0.69, -1.36, 1.43], ["O", 1.55, 0.04, 1.4], ["O", -0.75, 1.35, 1.45], ["Ga", 0.04, 0.02, 2.92], ["Ga", -2.51, 1.52, 0.62], ["Ga", 0.06, -2.95, 0.59], ["Ga", 2.59, 1.49, 0.58], ["O", -1.45, -2.87, -0.84], ["O", -1.69, 2.74, -0.82], ["Ga", -2.48, -1.48, -1.72], ["Ga", 0.04, 2.92, -1.68], ["Ga", 2.57, -1.42, -1.69], ["O", 3.29, 0.15, -0.83]]}}}, "notes": {"on all the methods": ["Charges from +2 to 0 were calculated, in a supercell of 80 atoms whose images lie 10.0 Å apart. There, at one mean-value k-point, away from Γ, VASP relaxed 20 defect structures with PBEsol, and then, with r²SCAN, the best at each charge that the defect held. A relaxation stops, often at its first step in the second functional, once it is predicted to gain under 4 meV more in the first or 8 meV in the second (16 after its first step), and that gain is counted. One that runs out of steps may have up to 50 meV left. The size correction (after Kumagai and Oba) uses a static permittivity of 12.3 to 18.1 by axis. Of the structures in PBEsol, 4 began from random distortions, at a charge of +2. Where PBEsol left other forms near the best there, the lowest few were relaxed in r²SCAN too. Last, three in PBEsol began from the best structure of a nearby charge. That stage found no clearly lower state that is counted.", "Only the nearest neighbours are listed, so longer bonds may be left out.", "Every value leaves out spin–orbit coupling, which in r²SCAN hardly changes the host's gap. It is strong in the 5d shell of Ta, so any level or spin that involves that shell is less sure.", "The host was relaxed with its symmetry kept. On a coarser k-mesh that both codes took, VASP's gap with the supercell's PAW files differs from our DFT code's in HSE06 by −0.019 eV (−0.4%), and in DD-RSH-CAM by −0.041 eV (−0.7%). The conduction-band bottom is set by our DFT code's gap, so depths below it from VASP's cells would change by as much against VASP's own.", "DD-RSH-CAM's share of exact exchange comes from the electronic permittivity in r²SCAN, and wasn't made self-consistent. Fitted to the screening in the random-phase approximation on r²SCAN's bands, its inverse range is 1.53 Å⁻¹.", "The search can still miss a lower structure. In 91 settled defects of a random sample, twelve further random starting structures at each charge that they held lowered the least energy at some Fermi level by over 0.1 eV in 11, in r²SCAN's first supercell. The median of those falls was 0.4 eV (17% of the gap), and the largest 1.9 eV. Counting unstable charges too, 27 of 424 states fell by over 0.1 eV. This record's values include no such further random structures.", "To scale any error here, 0.1 eV is 2.2% of this crystal's gap in HSE06. The tests and other runs of ours that the methods' notes cite mostly used earlier builds of the programs."], "on r²SCAN": ["Aligned by the mean electrostatic potential, HSE06's valence-band top lies 0.80 eV below r²SCAN's, and its conduction-band bottom 0.29 eV above r²SCAN's, whose gap is 3.54 eV with the supercell's settings. Unless it is said below, a deep level stays put while those edges move, so its depth changes by that edge's shift.", "With r²SCAN, VASP also relaxed the states that are stable or nearly so in a larger supercell, of 190 atoms whose images lie 13.3 Å apart, and corrected them likewise. That changed their energies by +0.04 eV at +2 and +0.01 eV at +1 with the electron trapped. The results include those changes, while the structures and the relaxation that follows a capture are the first cell's. Any other charge takes the change of the nearest one that was repeated without a trapped carrier. Counting from the valence-band top, the first cell alone gave (+2/+1) at 4.06 eV; (+1/0) not settled.", "At the level (+2/+1) the electron is localised on a single Ta (one with 6 O neighbours). Its energy is taken from the orbital that it fills, in the distorted cell with that orbital empty, since r²SCAN would spread it out, and moves with the conduction-band bottom from r²SCAN to HSE06. The level (+1/0) isn't given: a further electron may well be held like the one before it, but this method can't show how deeply. It isn't known whether the defect can turn negative.", "At a charge of +2, it has 6 O at 1.92 to 2.07 Å, where Ga had 6 O at 1.93 to 2.07 Å. At a charge of +1 the defect has the localised electron. 78% of its orbital is on one Ta. The Ta's 6 bonds to O, of 1.92 to 2.07 Å, lengthen by between 0.00 and 0.11 Å.", "At a charge of +1 the defect can capture a hole from the valence-band top, which frees 4.03 eV. The atoms then move, by 1.5 amu^½ Å in mass-weighted distance, and give 1.03 eV to phonons, so the emission peaks at 3.00 eV. Of that relaxation, 0.42 eV is the correction for the cell's size, mostly for the ions' polarisation beyond it. The motion and its forces are only those within the cell. By the forces that set off that motion, the phonons' mean energy is 79 meV, and so the Huang–Rhys factor is 13. That makes the band 0.67 eV wide at half its height in the cold, and 0.70 eV at 300 K. The two states' parabolas cross 2.2 eV up, which is the classical barrier to capture without light. Any error in HSE06's gap passes into these energies. Stiff modes rule the phonons' mean energy, so the Huang–Rhys factor is a lower bound. This isn't the light of a transition within Ta's own d or f shells, which wasn't calculated. The hole is taken from its band's edge, though by this method it first traps itself in this crystal, by 0.56 eV, which would lower the zero-phonon line by as much. In our tests of an earlier version of this method in GaN, emission peaks were 0.15 to 0.9 eV too low, or 4 to 26% of its gap.", "Where Ta has a partly filled d or f shell, its levels are less sure, since r²SCAN misplaces such a shell.", "These further numbers aren't settled. By r²SCAN's own states, at +2, +1 and 0, without the trapped one, (+1/0) lies 0.34 eV inside the conduction band.", "These numbers aren't settled, and are only for information. With the Fermi level at the valence-band top, the formation energy came out at 2.67 eV or less at a charge of 0. A bound isn't a run's energy, but that of the next charge with a weakly bound carrier added.", "O₂ is taken as no richer than at 1000 K and 1 bar, and all else is at 0 K. With the Fermi level less than 2.99 eV above the valence-band top its energy is below zero, so it would form until it had pushed the Fermi level back.", "HSE06 often makes so wide a gap too narrow, by a few tenths of an eV or, in the widest, by over 2 eV, so levels may lie further from one edge or both than is given, and one just inside the true gap may be missed. The edges' error also passes into the formation energies of charged states, and of those with a shallow or localised carrier.", "The chemical potentials rest on energies at 0 K in r²SCAN, by our DFT code, of the elements, the host and any competing phases, each relaxed within its symmetry and searched for lower magnetic states in small cells. Those phases were picked from lists of known and predicted crystals by earlier calculations and learned potentials' estimates, so one may have been missed. Unmeasured cells that seem to be only the host with a little of the guest weren't counted.", "The potentials depend on a compound of which our lists have no measured structure. If it isn't really so stable, the defect would usually cost less.", "By these energies, which may misrank them, this crystal lies at least 17 meV per atom above another form of its formula. Competing phases that are at least four fifths that formula were raised by as much for that part of their atoms, or that difference would count many times over."], "on HSE06": ["Our DFT code then relaxed the perfect cell and four of the defect's structures in HSE06, on the same lattice. The perfect cell's atoms hardly moved. The valence-band top and the gap of 4.64 eV are HSE06's by our DFT code for the crystal's own cell, whose atoms were relaxed likewise, but on a k-mesh and with its symmetry kept. That hardly changed the gap.", "At each structure's end our DFT code searched for a lower electronic state, with the net spin free. The atoms were held in that search, so it can miss a state that is lower only once they have moved. For the states that count it found none more than 0.03 eV lower.", "With r²SCAN, VASP also relaxed the states that are stable or nearly so in a larger supercell, of 190 atoms whose images lie 13.3 Å apart, and corrected them likewise. That changed their energies by +0.04 eV at +2 and +0.01 eV at +1. HSE06 wasn't run in that cell, and its energies at those charges are given the same changes. Any other charge takes the change of the nearest one that was repeated without a trapped carrier. Where its own electron is spread and not trapped, that state takes the change of the one without it.", "As the Fermi level rises through the gap, the defect's charge seems to go from +2 to +1, then 0. (+2/+1) isn't settled: at a charge of +1, the study in r²SCAN, with self-interaction taken out, traps its electron, and the hybrid binds it less than that study does, and by under 0.6 eV if at all, starting from a structure from that study. (+1/0) isn't settled: at a charge of +1, the study in r²SCAN, with self-interaction taken out, traps its electron, and the hybrid binds it less than that study does, and by under 0.6 eV if at all, starting from a structure from that study. It isn't known whether the defect can turn negative.", "Counting from the valence-band top, the study from r²SCAN's energies, in the same gap, has (+2/+1) at 4.03 eV; (+1/0) not settled. That study's energy at a charge of +1 isn't plain r²SCAN's, whose self-interaction tends to spread a carrier. The trapped electron's energy is taken from its orbital, as calculated in the same structure without that carrier.", "At a charge of +2, it has 6 O at 1.90 to 2.06 Å, where Ga had 6 O at 1.93 to 2.07 Å.", "The defect's own relaxation in HSE06 gained 0.03 eV at +2 and 0.02 eV at 0. With self-interaction taken out, the study in r²SCAN traps an electron 0.60 eV from the conduction-band bottom, at a charge of +1. Methods can differ by half an eV or more on such a carrier, even on one structure.", "Where Ta has a partly filled d or f shell, its levels are less sure, since its starting structures and spins come from semilocal functionals, and a hybrid too can misplace such a shell.", "These further numbers aren't settled. A state at a charge of +1 isn't counted, since a carrier is bound less than in r²SCAN with its self-interaction taken out. If it is counted, then by HSE06's own states, at +2, +1 and 0, (+2/+1) lies 0.09 eV below the conduction-band bottom, and (+1/0) lies 0.44 eV inside the conduction band.", "HSE06 often makes so wide a gap too narrow, by a few tenths of an eV or, in the widest, by over 2 eV, so levels may lie further from one edge or both than is given, and one just inside the true gap may be missed."], "on DD-RSH-CAM": ["Our DFT code then relaxed the perfect cell and four of the defect's structures in DD-RSH-CAM, on the same lattice. The perfect cell's atoms moved by up to 0.01 Å, which gained 0.00 eV, and the defect's structures were given the same moves beforehand. The valence-band top and the gap of 5.89 eV are DD-RSH-CAM's by our DFT code for the crystal's own cell, whose atoms were relaxed likewise, but on a k-mesh and with its symmetry kept. That hardly changed the gap. DD-RSH-CAM's share of exact exchange falls from 100% at short range to 25% at long range, which is the inverse of the crystal's electronic permittivity, and is half way between at 0.3 Å.", "At each structure's end our DFT code searched for a lower electronic state, with the net spin free. The atoms were held in that search, so it can miss a state that is lower only once they have moved. For the states that count it found none more than 0.03 eV lower.", "With r²SCAN, VASP also relaxed the states that are stable or nearly so in a larger supercell, of 190 atoms whose images lie 13.3 Å apart, and corrected them likewise. That changed their energies by +0.04 eV at +2 and +0.01 eV at +1. DD-RSH-CAM wasn't run in that cell, and its energies at those charges are given the same changes. Any other charge takes the change of the nearest one that was repeated without a trapped carrier. Where its own electron is spread and not trapped, that state takes the change of the one without it.", "As the Fermi level rises through the gap, the defect's charge goes from +2 to +1, then 0. (+2/+1) lies 5.34 eV above the valence-band top and 0.55 eV below the conduction-band bottom. (+1/0) isn't settled: at a charge of 0, a further electron may well be held like the one before it, but this method can't show by how much. It isn't known whether the defect can turn negative.", "Counting from the valence-band top, the study from r²SCAN's energies, in HSE06's gap of 4.6 eV, has (+2/+1) at 4.03 eV; (+1/0) not settled. That puts (+2/+1) 0.60 eV below HSE06's conduction-band bottom. That study's energy at a charge of +1 isn't plain r²SCAN's, whose self-interaction tends to spread a carrier. The trapped electron's energy is taken from its orbital, as calculated in the same structure without that carrier.", "At a charge of +2, it has 6 O at 1.90 to 2.06 Å, where Ga had 6 O at 1.93 to 2.07 Å. At a charge of +1, with one unpaired electron and 75% of the atoms' spin on one Ta, it has 6 O at 1.92 to 2.12 Å, where Ga had 6 O at 1.93 to 2.07 Å.", "At a charge of 0 it can rearrange, but the best such structure that was found misses being stable by 0.27 eV where it comes nearest: it has 6 O at 1.98 to 2.15 Å, where Ga had 6 O at 1.93 to 2.07 Å, and lies 0.5 Å off the site.", "The defect's own relaxation in DD-RSH-CAM gained 0.04 eV at +2, 0.01 eV at +1 and 0.03 eV at 0. With self-interaction taken out, the study in r²SCAN traps an electron 0.60 eV from the conduction-band bottom, at a charge of +1. Methods can differ by half an eV or more on such a carrier, even on one structure.", "At a charge of +1 the defect can capture a hole from the valence-band top, which frees 5.34 eV. The atoms then move, by 1.6 amu^½ Å in mass-weighted distance, and give 1.17 eV to phonons, so the emission peaks at 4.18 eV. Of that relaxation, 0.41 eV is the correction for the cell's size, mostly for the ions' polarisation beyond it. The motion and its forces are only those within the cell. By the forces that set off that motion, the phonons' mean energy is 81 meV, and so the Huang–Rhys factor is 14. That makes the band 0.72 eV wide at half its height in the cold, and 0.75 eV at 300 K. The two states' parabolas cross 3.7 eV up, which is the classical barrier to capture without light. Any error in DD-RSH-CAM's gap passes into these energies. Stiff modes rule the phonons' mean energy, so the Huang–Rhys factor is a lower bound. This isn't the light of a transition within Ta's own d or f shells, which wasn't calculated. This hybrid's light, as it's calculated here, wasn't checked against measurement.", "Where Ta has a partly filled d or f shell, its levels are less sure, since its starting structures and spins come from semilocal functionals, and a hybrid too can misplace such a shell.", "These further numbers aren't settled. By DD-RSH-CAM's own states, at +2, +1 and 0, (+1/0) lies 0.25 eV inside the conduction band.", "In our tests on oxides of Zn, Cd or main-group metals, DD-RSH-CAM's gap was usually wider than the measured one, in nine of them by 0.7 eV on average. So this gap may be too wide, and levels may lie nearer one edge or both than is given."]}, "run_times": ["HSE06 single point, with a search for lower states, in our DFT code (80 atoms): 212 s on 8 vCPUs (AMD EPYC).", "HSE06 relaxation, with a search for lower states, in our DFT code, 5 runs (80 atoms): 111 to 1,704 s each on 8 vCPUs (AMD EPYC).", "HSE06 band edges of the host in our DFT code (10 atoms): 11 s on 16 vCPUs (AMD EPYC).", "HSE06 relaxation of the host's own cell in our DFT code (10 atoms): 19 s on 8 vCPUs (AMD EPYC).", "DD-RSH-CAM single point, with a search for lower states, in our DFT code, 2 runs (80 atoms): 341 to 358 s each on 8 vCPUs (AMD EPYC).", "DD-RSH-CAM relaxation, with a search for lower states, in our DFT code, 5 runs (80 atoms): 235 to 3,216 s each on 8 vCPUs (AMD EPYC).", "DD-RSH-CAM band edges of the host in our DFT code (10 atoms): 16 s on 16 vCPUs (AMD EPYC).", "DD-RSH-CAM relaxation of the host's own cell in our DFT code (10 atoms): 51 s on 8 vCPUs (AMD EPYC).", "DD-RSH-CAM band edges of the host in our DFT code (10 atoms): 34 s on 8 vCPUs (AMD EPYC).", "HSE06 single point of a reference in our DFT code, 2 runs (1 to 4 atoms): 27 to 37 s each on 8 vCPUs (AMD EPYC).", "r²SCAN single point, with a search for lower states, in our DFT code, 3 runs (80 atoms): 33 to 51 s each on 8 vCPUs (AMD EPYC).", "r²SCAN single point of a reference in our DFT code, 2 runs (1 to 4 atoms): 4 s each on 8 vCPUs (AMD EPYC)."]}